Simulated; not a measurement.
{"formula": "V3W3Mo2", "space_group": "Immm", "property": "electric field gradients and quadrupole couplings", "method": {"name": "r²SCAN", "program": "dft", "known_error": "In our tests on 74 crystals, 83 quadrupole couplings of various elements lay typically 10% from the measured ones, and within 25% four times in five, though small ones can be far off."}, "notes": ["The gradients are for atoms at rest. Vzz is the tensor's principal value of largest size. A coupling is the size of eQVzz/h, for the isotope's tabulated quadrupole moment Q (Stone, IAEA, INDC(NDS)-0833, 2021). A site's number counts its element's sites in the structure's order.", "Spin–orbit coupling is left out, which can move the gradients at and beside W. In our tests it moved some heavy elements' by next to nothing, and Bi's in Bi₂Se₃ by over half.", "We haven't compared a gradient at W1 and W2 with measurement, so the known error doesn't cover it."], "caution": "Some of these results are doubtful; see the notes after them.", "structure": {"cell": {"a": 3.093, "b": 4.38, "c": 17.399}, "sites": [["V", "2a", 0, 0, 0], ["V", "4j", 0.5, 0, 0.3766], ["W", "2c", 0.5, 0.5, 0], ["W", "4j", 0.5, 0, 0.1235], ["Mo", "4i", 0, 0, 0.2501]], "relaxed_in": "r²SCAN", "starting_structure": "a calculated one from the Alexandria database"}, "values": {"sites": {"V1": {"Vzz_1e21_V_per_m2": -0.23, "asymmetry": 0.27, "Vzz_axis": "along b", "isotope": "51V", "quadrupole_coupling_size_MHz": 0.289, "highest_NQR_line_MHz": 0.061}, "V2": {"Vzz_1e21_V_per_m2": 0.6, "asymmetry": 0.76, "Vzz_axis": "along c", "isotope": "51V", "quadrupole_coupling_size_MHz": 0.758, "highest_NQR_line_MHz": 0.153}, "W1": {"Vzz_1e21_V_per_m2": 1.15, "asymmetry": 0.13}, "W2": {"Vzz_1e21_V_per_m2": 1.42, "asymmetry": 0.28}, "Mo": {"Vzz_1e21_V_per_m2": -1.57, "asymmetry": 0.26, "isotope": "95Mo", "quadrupole_coupling_size_MHz": 0.833, "highest_NQR_line_MHz": 0.246}}}, "ground_state": {"method": "r²SCAN", "program": "dft", "energy_above_hull_meV_per_atom": 16, "magnetic_order": "none"}, "notes_on_the_results": {"notes": ["At V2, a coarser mesh of k-points changes the gradient by 10%.", "By Löwdin's projections, V1's d orbitals hold 3.96 electrons, and dxy + dx²−y² − (dxz + dyz)/2 − dz² is −0.01, with z along the axis of Vzz; V2's d orbitals hold 3.94 electrons, and dxy + dx²−y² − (dxz + dyz)/2 − dz² is +0.02, with z along the axis of Vzz. These counts move charge from anions to cations, so they compare only between sites with like neighbours, and to about 0.03 electron. A positive imbalance makes Vzz more positive, but uneven p orbitals, which aren't counted, often outweigh it.", "At W1, W2 and Mo, a coarser mesh of k-points may change the gradient by up to a quarter, or by 0.04 × 10²¹ V/m² where it is small."]}, "run_times": {"this_property": ["r²SCAN single point with electric field gradients, 2 runs (8 atoms): 14 s (1,728 k-points) and 27 s (3,840 k-points) on 16 vCPUs (AMD EPYC).", "r²SCAN single point (8 atoms, 768 k-points): 37 s on 4 vCPUs (AMD EPYC).", "Together these used 13 vCPU-minutes."]}}